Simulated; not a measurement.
{"material": "amorphous B₀.₉Pr₀.₁O₁.₅ on GaN", "family": "amorphous insulators on GaN and silicon carbide", "design": {"channel": "GaN", "host": "B", "guest": "Pr", "share": 0.1, "nitrogen": 0}, "what": "one periodic stack of amorphous B₀.₉Pr₀.₁O₁.₅ and GaN(0001), with two interfaces", "formula": "Ga120Pr5B47H18N120O87", "method": "Quenched from the melt with the learned potential PET-MAD, and partly relaxed in r²SCAN (our DFT code) with the channel's inner planes held. The barriers use this stack's line-up, HSE06 edges for the channel, and dielectric-dependent PBE0 edges for the vibrating glass. The channel is two mirrored halves, whose backs are capped with hydrogen and face each other across a gap.", "check_against_measurements": {"summary": "Barriers for holes were compared with 18 photoemission values from three groups, mostly of simple oxides on GaN. A change of insulator within one group's values was 0.63 eV off, against 1.03 eV for predicting no change, but among the metal oxides alone it was hardly better than predicting no change. Barriers for electrons failed the same check (1.6 eV off, no better than no change), and oxynitrides, the interface's own dipole and the other properties are unchecked.", "properties": {"barrier for holes": {"bar": "missed, with an error in a change of 0.63 eV, where 0.5 was allowed and predicting no change gives 1.03", "least_change_taken_as_resolved": "0.65 eV"}}, "failed": {"barrier for electrons": "an error in a change of 1.63 eV, against a bar of 0.50 and 1.60 for predicting no change"}}, "known_limit": "Against 12 measured cases on GaN and SiC, ten of this method's conduction edges were within about 0.8 eV, as often high as low. MgO's was about 3 eV too low, and that of an oxide of Al and Ti 1.5 eV too high. So a change in the barrier for electrons between insulators was no better than predicting none. Where our DFT code holds a lanthanide's 4f shell in the core, it uses pslibrary's PAW files with an added f projector. That projector was set by agreement with VASP, so a repeat in VASP isn't wholly independent.", "caveats": ["The learned potential treated Pr as La. DFT has Pr with its 4f shell in the core, so the edges leave out any 4f levels.", "By our own rule, a cell is partly crystallised if its cations' strongest Bragg peak is over half a perfect crystal's. Glassy ones have 0.15 to 0.4 of it, and some lie between.", "The hybrid's gaps of these glasses can miss those of real films by about 2 eV either way. Silica's is 9.9 eV against a measured 8.9 (Afanas'ev and Stesmans, 2000), and MgO's barriers on GaN are 2.3 eV for holes and 0.1 for electrons, against a measured 1.2 and 2.8 (Supardan and colleagues, 2019)."], "quench_ps": 13.8, "partly_crystallised": false, "strongest_bragg_peak_of_the_cations": 0.156, "barriers_ev": {"electrons": 3.76, "holes": 2.175}, "r2scan_gap_at_one_k_point_ev": 2.231, "largest_force_left_ev_angstrom": 0.269, "structure_from_learned_potential": {"lattice_angstrom": [[9.567, 5.524, 0.0], [-9.567, 5.524, 0.0], [0.0, 0.0, 48.436]], "sites_fractional": [["Ga", 0.9948, 0.4986, 0.5719], ["Ga", 0.1639, 0.8333, 0.5779], ["Ga", 0.9866, 0.9898, 0.5804], ["Ga", 0.1594, 0.3304, 0.5783], ["Ga", 0.3222, 0.6534, 0.5782], ["Ga", 0.3279, 0.1644, 0.5792], ["Ga", 0.4971, 0.4978, 0.5771], ["Ga", 0.6656, 0.8309, 0.5791], ["Ga", 0.4918, 0.9936, 0.5779], ["Ga", 0.6546, 0.3216, 0.5808], ["Ga", 0.8157, 0.6573, 0.5825], ["Ga", 0.8302, 0.1629, 0.5783], ["N", 0.1617, 0.6649, 0.5644], ["N", 0.3289, 0.9988, 0.5644], ["N", 0.1576, 0.1606, 0.5678], ["N", 0.3265, 0.4911, 0.5648], ["N", 0.4911, 0.8247, 0.5677], ["N", 0.4955, 0.329, 0.5653], ["N", 0.6624, 0.6656, 0.5645], ["N", 0.8289, 0.9987, 0.5646], ["N", 0.662, 0.1592, 0.566], ["N", 0.8233, 0.4921, 0.5677], ["N", 0.9899, 0.8224, 0.5677], ["N", 0.996, 0.3324, 0.5645], ["Ga", 0.1677, 0.6681, 0.5244], ["Ga", 0.3332, 0.0005, 0.525], ["Ga", 0.1655, 0.1652, 0.5264], ["Ga", 0.3329, 0.4987, 0.5251], ["Ga", 0.4998, 0.8325, 0.5262], ["Ga", 0.4995, 0.3325, 0.5256], ["Ga", 0.6669, 0.6672, 0.5254], ["Ga", 0.833, 0.9997, 0.5253], ["Ga", 0.6664, 0.166, 0.5258], ["Ga", 0.8294, 0.4994, 0.5258], ["Ga", 0.9977, 0.8315, 0.5267], ["Ga", 0.9996, 0.3318, 0.5244], ["N", 0.0, 0.5, 0.5124], ["N", 0.1667, 0.8333, 0.5124], ["N", 0.0, 0.0, 0.5124], ["N", 0.1667, 0.3333, 0.5124], ["N", 0.3333, 0.6667, 0.5124], ["N", 0.3333, 0.1667, 0.5124], ["N", 0.5, 0.5, 0.5124], ["N", 0.6667, 0.8333, 0.5124], ["N", 0.5, 0.0, 0.5124], ["N", 0.6667, 0.3333, 0.5124], ["N", 0.8333, 0.6667, 0.5124], ["N", 0.8333, 0.1667, 0.5124], ["Ga", 0.0, 0.5, 0.472], ["Ga", 0.1667, 0.8333, 0.472], ["Ga", 0.0, 0.0, 0.472], ["Ga", 0.1667, 0.3333, 0.472], ["Ga", 0.3333, 0.6667, 0.472], ["Ga", 0.3333, 0.1667, 0.472], ["Ga", 0.5, 0.5, 0.472], ["Ga", 0.6667, 0.8333, 0.472], ["Ga", 0.5, 0.0, 0.472], ["Ga", 0.6667, 0.3333, 0.472], ["Ga", 0.8333, 0.6667, 0.472], ["Ga", 0.8333, 0.1667, 0.472], ["N", 0.1667, 0.6667, 0.4588], ["N", 0.3333, 1.0, 0.4588], ["N", 0.1667, 0.1667, 0.4588], ["N", 0.3333, 0.5, 0.4588], ["N", 0.5, 0.8333, 0.4588], ["N", 0.5, 0.3333, 0.4588], ["N", 0.6667, 0.6667, 0.4588], ["N", 0.8333, 1.0, 0.4588], ["N", 0.6667, 0.1667, 0.4588], ["N", 0.8333, 0.5, 0.4588], ["N", 0.0, 0.8333, 0.4588], ["N", 1.0, 0.3333, 0.4588], ["Ga", 0.1667, 0.6667, 0.4184], ["Ga", 0.3333, 1.0, 0.4184], ["Ga", 0.1667, 0.1667, 0.4184], ["Ga", 0.3333, 0.5, 0.4184], ["Ga", 0.5, 0.8333, 0.4184], ["Ga", 0.5, 0.3333, 0.4184], ["Ga", 0.6667, 0.6667, 0.4184], ["Ga", 0.8333, 1.0, 0.4184], ["Ga", 0.6667, 0.1667, 0.4184], ["Ga", 0.8333, 0.5, 0.4184], ["Ga", 0.0, 0.8333, 0.4184], ["Ga", 1.0, 0.3333, 0.4184], ["N", 0.0, 0.5, 0.4052], ["N", 0.1667, 0.8333, 0.4052], ["N", 0.0, 0.0, 0.4052], ["N", 0.1667, 0.3333, 0.4052], ["N", 0.3333, 0.6667, 0.4052], ["N", 0.3333, 0.1667, 0.4052], ["N", 0.5, 0.5, 0.4052], ["N", 0.6667, 0.8333, 0.4052], ["N", 0.5, 0.0, 0.4052], ["N", 0.6667, 0.3333, 0.4052], ["N", 0.8333, 0.6667, 0.4052], ["N", 0.8333, 0.1667, 0.4052], ["Ga", 0.0, 0.5, 0.3648], ["Ga", 0.1667, 0.8333, 0.3648], ["Ga", 0.0, 0.0, 0.3648], ["Ga", 0.1667, 0.3333, 0.3648], ["Ga", 0.3333, 0.6667, 0.3648], ["Ga", 0.3333, 0.1667, 0.3648], ["Ga", 0.5, 0.5, 0.3648], ["Ga", 0.6667, 0.8333, 0.3648], ["Ga", 0.5, 0.0, 0.3648], ["Ga", 0.6667, 0.3333, 0.3648], ["Ga", 0.8333, 0.6667, 0.3648], ["Ga", 0.8333, 0.1667, 0.3648], ["N", 0.1667, 0.6667, 0.3516], ["N", 0.3333, 1.0, 0.3516], ["N", 0.1667, 0.1667, 0.3516], ["N", 0.3333, 0.5, 0.3516], ["N", 0.5, 0.8333, 0.3516], ["N", 0.5, 0.3333, 0.3516], ["N", 0.6667, 0.6667, 0.3516], ["N", 0.8333, 1.0, 0.3516], ["N", 0.6667, 0.1667, 0.3516], ["N", 0.8333, 0.5, 0.3516], ["N", 0.0, 0.8333, 0.3516], ["N", 1.0, 0.3333, 0.3516], ["H", 0.3333, 1.0, 0.3305], ["H", 0.1667, 0.1667, 0.3305], ["H", 0.3333, 0.5, 0.3305], ["H", 0.5, 0.8333, 0.3305], ["H", 0.6667, 0.6667, 0.3305], ["H", 0.6667, 0.1667, 0.3305], ["H", 0.8333, 0.5, 0.3305], ["H", 0.0, 0.8333, 0.3305], ["H", 1.0, 0.3333, 0.3305], ["Ga", 0.0052, 0.5016, 0.0], ["Ga", 0.1636, 0.8231, 0.9989], ["Ga", 0.0014, 0.9949, 0.9999], ["Ga", 0.1663, 0.3312, 0.0], ["Ga", 0.3362, 0.6609, 0.9999], ["Ga", 0.3407, 0.1626, 0.9998], ["Ga", 0.4989, 0.4984, 0.0006], ["Ga", 0.6664, 0.8416, 0.999], ["Ga", 0.4991, 0.9977, 0.0024], ["Ga", 0.672, 0.3382, 1.0], ["Ga", 0.8328, 0.6631, 0.999], ["Ga", 0.8378, 0.1712, 0.0028], ["N", 0.1739, 0.6653, 0.0138], ["N", 0.3295, 0.9927, 0.0131], ["N", 0.1713, 0.1636, 0.0116], ["N", 0.3319, 0.4941, 0.0141], ["N", 0.4984, 0.8317, 0.0137], ["N", 0.5018, 0.3329, 0.0132], ["N", 0.6663, 0.6714, 0.0115], ["N", 0.8373, 0.0014, 0.0132], ["N", 0.6653, 0.1675, 0.0135], ["N", 0.8369, 0.5004, 0.0138], ["N", 0.9988, 0.8277, 0.0129], ["N", 0.0053, 0.3367, 0.0145], ["Ga", 0.1679, 0.6666, 0.0534], ["Ga", 0.3319, 0.9983, 0.0536], ["Ga", 0.1674, 0.1665, 0.0529], ["Ga", 0.3328, 0.4993, 0.0538], ["Ga", 0.4994, 0.8323, 0.0538], ["Ga", 0.5003, 0.3334, 0.0535], ["Ga", 0.6671, 0.6678, 0.0527], ["Ga", 0.8339, 0.9996, 0.0536], ["Ga", 0.6665, 0.1675, 0.0539], ["Ga", 0.8343, 0.5003, 0.0535], ["Ga", 0.9998, 0.8319, 0.0531], ["Ga", 0.0017, 0.3351, 0.0541], ["N", 0.0, 0.5, 0.0668], ["N", 0.1667, 0.8333, 0.0668], ["N", 0.0, 0.0, 0.0668], ["N", 0.1667, 0.3333, 0.0668], ["N", 0.3333, 0.6667, 0.0668], ["N", 0.3333, 0.1667, 0.0668], ["N", 0.5, 0.5, 0.0668], ["N", 0.6667, 0.8333, 0.0668], ["N", 0.5, 0.0, 0.0668], ["N", 0.6667, 0.3333, 0.0668], ["N", 0.8333, 0.6667, 0.0668], ["N", 0.8333, 0.1667, 0.0668], ["Ga", 0.0, 0.5, 0.1072], ["Ga", 0.1667, 0.8333, 0.1072], ["Ga", 0.0, 0.0, 0.1072], ["Ga", 0.1667, 0.3333, 0.1072], ["Ga", 0.3333, 0.6667, 0.1072], ["Ga", 0.3333, 0.1667, 0.1072], ["Ga", 0.5, 0.5, 0.1072], ["Ga", 0.6667, 0.8333, 0.1072], ["Ga", 0.5, 0.0, 0.1072], ["Ga", 0.6667, 0.3333, 0.1072], ["Ga", 0.8333, 0.6667, 0.1072], ["Ga", 0.8333, 0.1667, 0.1072], ["N", 0.1667, 0.6667, 0.1205], ["N", 0.3333, 1.0, 0.1205], ["N", 0.1667, 0.1667, 0.1205], ["N", 0.3333, 0.5, 0.1205], ["N", 0.5, 0.8333, 0.1205], ["N", 0.5, 0.3333, 0.1205], ["N", 0.6667, 0.6667, 0.1205], ["N", 0.8333, 1.0, 0.1205], ["N", 0.6667, 0.1667, 0.1205], ["N", 0.8333, 0.5, 0.1205], ["N", 0.0, 0.8333, 0.1205], ["N", 1.0, 0.3333, 0.1205], ["Ga", 0.1667, 0.6667, 0.1609], ["Ga", 0.3333, 1.0, 0.1609], ["Ga", 0.1667, 0.1667, 0.1609], ["Ga", 0.3333, 0.5, 0.1609], ["Ga", 0.5, 0.8333, 0.1609], ["Ga", 0.5, 0.3333, 0.1609], ["Ga", 0.6667, 0.6667, 0.1609], ["Ga", 0.8333, 1.0, 0.1609], ["Ga", 0.6667, 0.1667, 0.1609], ["Ga", 0.8333, 0.5, 0.1609], ["Ga", 0.0, 0.8333, 0.1609], ["Ga", 1.0, 0.3333, 0.1609], ["N", 0.0, 0.5, 0.1741], ["N", 0.1667, 0.8333, 0.1741], ["N", 0.0, 0.0, 0.1741], ["N", 0.1667, 0.3333, 0.1741], ["N", 0.3333, 0.6667, 0.1741], ["N", 0.3333, 0.1667, 0.1741], ["N", 0.5, 0.5, 0.1741], ["N", 0.6667, 0.8333, 0.1741], ["N", 0.5, 0.0, 0.1741], ["N", 0.6667, 0.3333, 0.1741], ["N", 0.8333, 0.6667, 0.1741], ["N", 0.8333, 0.1667, 0.1741], ["Ga", 0.0, 0.5, 0.2145], ["Ga", 0.1667, 0.8333, 0.2145], ["Ga", 0.0, 0.0, 0.2145], ["Ga", 0.1667, 0.3333, 0.2145], ["Ga", 0.3333, 0.6667, 0.2145], ["Ga", 0.3333, 0.1667, 0.2145], ["Ga", 0.5, 0.5, 0.2145], ["Ga", 0.6667, 0.8333, 0.2145], ["Ga", 0.5, 0.0, 0.2145], ["Ga", 0.6667, 0.3333, 0.2145], ["Ga", 0.8333, 0.6667, 0.2145], ["Ga", 0.8333, 0.1667, 0.2145], ["N", 0.1667, 0.6667, 0.2277], ["N", 0.3333, 1.0, 0.2277], ["N", 0.1667, 0.1667, 0.2277], ["N", 0.3333, 0.5, 0.2277], ["N", 0.5, 0.8333, 0.2277], ["N", 0.5, 0.3333, 0.2277], ["N", 0.6667, 0.6667, 0.2277], ["N", 0.8333, 1.0, 0.2277], ["N", 0.6667, 0.1667, 0.2277], ["N", 0.8333, 0.5, 0.2277], ["N", 0.0, 0.8333, 0.2277], ["N", 1.0, 0.3333, 0.2277], ["H", 0.3333, 1.0, 0.2488], ["H", 0.1667, 0.1667, 0.2488], ["H", 0.3333, 0.5, 0.2488], ["H", 0.5, 0.8333, 0.2488], ["H", 0.6667, 0.6667, 0.2488], ["H", 0.6667, 0.1667, 0.2488], ["H", 0.8333, 0.5, 0.2488], ["H", 0.0, 0.8333, 0.2488], ["H", 1.0, 0.3333, 0.2488], ["O", 0.6278, 0.1194, 0.7354], ["B", 0.0586, 0.0016, 0.9393], ["O", 0.1003, 0.7345, 0.6746], ["O", 0.6968, 0.6929, 0.9025], ["O", 0.2799, 0.2353, 0.821], ["B", 0.8518, 0.1658, 0.9428], ["B", 0.0163, 0.761, 0.7629], ["O", 0.6027, 0.2471, 0.6158], ["B", 0.1647, 0.3616, 0.8645], ["O", 0.8689, 0.1867, 0.615], ["O", 0.0232, 0.538, 0.9635], ["B", 0.0412, 0.9317, 0.8908], ["B", 0.8215, 0.9214, 0.6288], ["B", 0.7144, 0.2377, 0.7482], ["O", 0.6778, 0.6601, 0.7149], ["O", 0.9672, 0.1793, 0.9297], ["O", 0.193, 0.477, 0.8495], ["B", 0.6684, 0.6227, 0.8028], ["B", 0.2844, 0.1181, 0.8269], ["B", 0.8796, 0.0743, 0.6696], ["O", 0.8262, 0.5891, 0.8837], ["B", 0.3191, 0.8803, 0.628], ["B", 0.9841, 0.2318, 0.6304], ["O", 0.0576, 0.8852, 0.7552], ["O", 0.4377, 0.5691, 0.7223], ["O", 0.5063, 0.1496, 0.9224], ["O", 0.3891, 0.1463, 0.9627], ["O", 0.083, 0.0638, 0.8809], ["O", 0.8395, 0.0863, 0.6948], ["O", 0.5534, 0.546, 0.7885], ["O", 0.5267, 0.3022, 0.8767], ["B", 0.6604, 0.4227, 0.7366], ["O", 0.3289, 0.8294, 0.653], ["O", 0.0065, 0.0628, 0.7379], ["Pr", 0.3464, 0.3594, 0.7817], ["O", 0.7492, 0.5701, 0.8142], ["O", 0.9885, 0.0169, 0.8348], ["Pr", 0.7227, 0.2693, 0.8931], ["O", 0.6696, 0.371, 0.9624], ["B", 0.6208, 0.5515, 0.6287], ["B", 0.7403, 0.5984, 0.9028], ["B", 0.2556, 0.5085, 0.6751], ["B", 0.3964, 0.7666, 0.7537], ["O", 0.2249, 0.4178, 0.7464], ["O", 0.954, 0.4213, 0.8995], ["O", 0.0086, 0.6388, 0.8521], ["O", 0.1132, 0.9319, 0.6966], ["B", 0.9499, 0.5197, 0.8372], ["O", 0.3523, 0.1502, 0.6165], ["O", 0.1548, 0.326, 0.9617], ["B", 0.0709, 0.0227, 0.761], ["B", 0.2695, 0.491, 0.9066], ["O", 0.2195, 0.5034, 0.7022], ["O", 0.7986, 0.6272, 0.9618], ["B", 0.9463, 0.6853, 0.8706], ["O", 0.8464, 0.2665, 0.7561], ["O", 0.2012, 0.2252, 0.7065], ["O", 0.6946, 0.9257, 0.836], ["O", 0.4674, 0.4829, 0.9625], ["B", 0.7237, 0.4997, 0.9509], ["O", 0.1191, 0.343, 0.6176], ["O", 0.7518, 0.5992, 0.6177], ["O", 0.9895, 0.1924, 0.6561], ["B", 0.0627, 0.5361, 0.9098], ["O", 0.5976, 0.5343, 0.6571], ["O", 0.6891, 0.7225, 0.8544], ["B", 0.0338, 0.7926, 0.6889], ["B", 0.1424, 0.4681, 0.8232], ["O", 0.7188, 0.0872, 0.9302], ["O", 0.0355, 0.9099, 0.9184], ["O", 0.2592, 0.5937, 0.6131], ["O", 0.3732, 0.6429, 0.9632], ["B", 0.1433, 0.1498, 0.7298], ["O", 0.5715, 0.3409, 0.8282], ["O", 0.0311, 0.4934, 0.819], ["B", 0.552, 0.5569, 0.7251], ["O", 0.5209, 0.0216, 0.9613], ["O", 0.191, 0.4401, 0.8004], ["O", 0.7157, 0.7647, 0.8066], ["O", 0.696, 0.8481, 0.6156], ["O", 0.8153, 0.9486, 0.6563], ["O", 0.8965, 0.7235, 0.6951], ["O", 0.1481, 0.7933, 0.9617], ["B", 0.6326, 0.9995, 0.9512], ["O", 0.6678, 0.3335, 0.754], ["O", 0.7001, 0.8954, 0.8848], ["Pr", 0.4131, 0.3021, 0.9211], ["B", 0.4061, 0.5545, 0.9512], ["B", 0.0472, 0.1032, 0.8569], ["B", 0.6993, 0.9776, 0.8625], ["B", 0.1868, 0.483, 0.6288], ["O", 0.0038, 0.8253, 0.8727], ["O", 0.685, 0.4891, 0.922], ["O", 0.2646, 0.6993, 0.7557], ["O", 0.4501, 0.9983, 0.6178], ["O", 0.5009, 0.508, 0.6139], ["O", 0.7063, 0.0992, 0.8666], ["O", 0.1994, 0.558, 0.909], ["B", 0.7026, 0.8081, 0.8321], ["B", 0.4703, 0.1431, 0.6188], ["O", 0.9855, 0.9639, 0.9627], ["O", 0.3838, 0.5343, 0.6659], ["O", 0.1997, 0.8277, 0.6143], ["O", 0.0188, 0.0269, 0.787], ["O", 0.0595, 0.6496, 0.9213], ["B", 0.6957, 0.7722, 0.8806], ["B", 0.0785, 0.6634, 0.9499], ["O", 0.8535, 0.2225, 0.967], ["O", 0.1584, 0.1466, 0.9352], ["O", 0.2396, 0.3804, 0.8886], ["O", 0.0674, 0.2352, 0.8547], ["B", 0.7071, 0.4455, 0.8268], ["B", 0.2565, 0.9883, 0.6986], ["B", 0.0923, 0.2232, 0.9434], ["O", 0.6594, 0.9096, 0.9639], ["O", 0.5266, 0.8279, 0.7515], ["B", 0.3184, 0.2338, 0.6943], ["O", 0.3874, 0.1237, 0.8436], ["O", 0.3093, 0.8996, 0.697], ["O", 0.3462, 0.1274, 0.6979], ["B", 0.4632, 0.4717, 0.6669], ["O", 0.2159, 0.136, 0.7523], ["O", 0.7693, 0.5067, 0.719], ["B", 0.2446, 0.8127, 0.6748], ["B", 0.2936, 0.4927, 0.7241], ["B", 0.782, 0.6289, 0.7088], ["O", 0.1582, 0.4909, 0.656], ["Pr", 0.0548, 0.4706, 0.765], ["B", 0.0625, 0.0127, 0.8124], ["O", 0.3835, 0.519, 0.9227], ["B", 0.4723, 0.1077, 0.9485], ["Pr", 0.754, 0.0132, 0.7358], ["O", 0.9714, 0.6358, 0.768], ["O", 0.9508, 0.9676, 0.617], ["B", 0.4947, 0.2566, 0.8503], ["O", 0.8091, 0.4219, 0.8381], ["O", 0.4118, 0.3428, 0.6792], ["O", 0.1763, 0.9928, 0.8165], ["O", 0.5416, 0.437, 0.7365]]}, "structure_after_r2scan": {"lattice_angstrom": [[9.567, 5.524, 0.0], [-9.567, 5.524, 0.0], [0.0, 0.0, 48.436]], "sites_fractional": [["Ga", 0.9976, 0.4997, 0.5723], ["Ga", 0.1685, 0.8352, 0.5788], ["Ga", 0.9904, 0.9935, 0.5807], ["Ga", 0.1633, 0.3346, 0.5789], ["Ga", 0.3275, 0.657, 0.5793], ["Ga", 0.3311, 0.1671, 0.5794], ["Ga", 0.5025, 0.5008, 0.5784], ["Ga", 0.6696, 0.8341, 0.5798], ["Ga", 0.4959, 0.9968, 0.5778], ["Ga", 0.659, 0.3254, 0.5803], ["Ga", 0.8221, 0.6612, 0.582], ["Ga", 0.8346, 0.1662, 0.5787], ["N", 0.1655, 0.666, 0.5652], ["N", 0.3318, 0.0011, 0.5646], ["N", 0.1612, 0.1645, 0.5681], ["N", 0.3316, 0.4944, 0.5656], ["N", 0.495, 0.8278, 0.5678], ["N", 0.4984, 0.3317, 0.5653], ["N", 0.6662, 0.6688, 0.5649], ["N", 0.8322, 0.0016, 0.5647], ["N", 0.6659, 0.1619, 0.566], ["N", 0.8269, 0.4945, 0.5672], ["N", 0.9955, 0.8267, 0.5679], ["N", 0.0, 0.3346, 0.5644], ["Ga", 0.1683, 0.6684, 0.5249], ["Ga", 0.3333, 0.0007, 0.5252], ["Ga", 0.1659, 0.1659, 0.5266], ["Ga", 0.3336, 0.499, 0.5256], ["Ga", 0.5002, 0.8327, 0.5264], ["Ga", 0.4996, 0.3331, 0.5257], ["Ga", 0.6669, 0.6674, 0.5256], ["Ga", 0.8331, 0.9999, 0.5255], ["Ga", 0.6669, 0.1662, 0.5258], ["Ga", 0.83, 0.4995, 0.5257], ["Ga", 0.9986, 0.8321, 0.5269], ["Ga", 0.0, 0.3319, 0.5244], ["N", 0.0, 0.5, 0.5124], ["N", 0.1667, 0.8333, 0.5124], ["N", 0.0, 0.0, 0.5124], ["N", 0.1667, 0.3333, 0.5124], ["N", 0.3333, 0.6667, 0.5124], ["N", 0.3333, 0.1667, 0.5124], ["N", 0.5, 0.5, 0.5124], ["N", 0.6667, 0.8333, 0.5124], ["N", 0.5, 0.0, 0.5124], ["N", 0.6667, 0.3333, 0.5124], ["N", 0.8333, 0.6667, 0.5124], ["N", 0.8333, 0.1667, 0.5124], ["Ga", 0.0, 0.5, 0.472], ["Ga", 0.1667, 0.8333, 0.472], ["Ga", 0.0, 0.0, 0.472], ["Ga", 0.1667, 0.3333, 0.472], ["Ga", 0.3333, 0.6667, 0.472], ["Ga", 0.3333, 0.1667, 0.472], ["Ga", 0.5, 0.5, 0.472], ["Ga", 0.6667, 0.8333, 0.472], ["Ga", 0.5, 0.0, 0.472], ["Ga", 0.6667, 0.3333, 0.472], ["Ga", 0.8333, 0.6667, 0.472], ["Ga", 0.8333, 0.1667, 0.472], ["N", 0.1667, 0.6667, 0.4588], ["N", 0.3333, 1.0, 0.4588], ["N", 0.1667, 0.1667, 0.4588], ["N", 0.3333, 0.5, 0.4588], ["N", 0.5, 0.8333, 0.4588], ["N", 0.5, 0.3333, 0.4588], ["N", 0.6667, 0.6667, 0.4588], ["N", 0.8333, 1.0, 0.4588], ["N", 0.6667, 0.1667, 0.4588], ["N", 0.8333, 0.5, 0.4588], ["N", 0.0, 0.8333, 0.4588], ["N", 1.0, 0.3333, 0.4588], ["Ga", 0.1667, 0.6667, 0.4184], ["Ga", 0.3333, 1.0, 0.4184], ["Ga", 0.1667, 0.1667, 0.4184], ["Ga", 0.3333, 0.5, 0.4184], ["Ga", 0.5, 0.8333, 0.4184], ["Ga", 0.5, 0.3333, 0.4184], ["Ga", 0.6667, 0.6667, 0.4184], ["Ga", 0.8333, 1.0, 0.4184], ["Ga", 0.6667, 0.1667, 0.4184], ["Ga", 0.8333, 0.5, 0.4184], ["Ga", 0.0, 0.8333, 0.4184], ["Ga", 1.0, 0.3333, 0.4184], ["N", 0.0, 0.5, 0.4052], ["N", 0.1667, 0.8333, 0.4052], ["N", 0.0, 0.0, 0.4052], ["N", 0.1667, 0.3333, 0.4052], ["N", 0.3333, 0.6667, 0.4052], ["N", 0.3333, 0.1667, 0.4052], ["N", 0.5, 0.5, 0.4052], ["N", 0.6667, 0.8333, 0.4052], ["N", 0.5, 0.0, 0.4052], ["N", 0.6667, 0.3333, 0.4052], ["N", 0.8333, 0.6667, 0.4052], ["N", 0.8333, 0.1667, 0.4052], ["Ga", 0.0, 0.5, 0.3648], ["Ga", 0.1667, 0.8333, 0.3648], ["Ga", 0.0, 0.0, 0.3648], ["Ga", 0.1667, 0.3333, 0.3648], ["Ga", 0.3333, 0.6667, 0.3648], ["Ga", 0.3333, 0.1667, 0.3648], ["Ga", 0.5, 0.5, 0.3648], ["Ga", 0.6667, 0.8333, 0.3648], ["Ga", 0.5, 0.0, 0.3648], ["Ga", 0.6667, 0.3333, 0.3648], ["Ga", 0.8333, 0.6667, 0.3648], ["Ga", 0.8333, 0.1667, 0.3648], ["N", 0.1667, 0.6667, 0.3516], ["N", 0.3333, 1.0, 0.3516], ["N", 0.1667, 0.1667, 0.3516], ["N", 0.3333, 0.5, 0.3516], ["N", 0.5, 0.8333, 0.3516], ["N", 0.5, 0.3333, 0.3516], ["N", 0.6667, 0.6667, 0.3516], ["N", 0.8333, 1.0, 0.3516], ["N", 0.6667, 0.1667, 0.3516], ["N", 0.8333, 0.5, 0.3516], ["N", 0.0, 0.8333, 0.3516], ["N", 1.0, 0.3333, 0.3516], ["H", 0.3333, 1.0, 0.3305], ["H", 0.1667, 0.1667, 0.3305], ["H", 0.3333, 0.5, 0.3305], ["H", 0.5, 0.8333, 0.3305], ["H", 0.6667, 0.6667, 0.3305], ["H", 0.6667, 0.1667, 0.3305], ["H", 0.8333, 0.5, 0.3305], ["H", 0.0, 0.8333, 0.3305], ["H", 1.0, 0.3333, 0.3305], ["Ga", 0.0044, 0.5042, 0.0], ["Ga", 0.1629, 0.8261, 0.9991], ["Ga", 0.0005, 0.9969, 0.9998], ["Ga", 0.1656, 0.3331, 0.0001], ["Ga", 0.3361, 0.6643, 0.0004], ["Ga", 0.3394, 0.1655, 0.0004], ["Ga", 0.4983, 0.5016, 0.0006], ["Ga", 0.6663, 0.8463, 0.9987], ["Ga", 0.4986, 0.0006, 0.0023], ["Ga", 0.6719, 0.3411, 0.0], ["Ga", 0.8318, 0.666, 0.9994], ["Ga", 0.8379, 0.1746, 0.0029], ["N", 0.1735, 0.6682, 0.0139], ["N", 0.3295, 0.9954, 0.0131], ["N", 0.1701, 0.1655, 0.0118], ["N", 0.3312, 0.4963, 0.0141], ["N", 0.4987, 0.8352, 0.0138], ["N", 0.5017, 0.3362, 0.0133], ["N", 0.6653, 0.6748, 0.0115], ["N", 0.8373, 0.0045, 0.0131], ["N", 0.6649, 0.17, 0.0135], ["N", 0.8366, 0.5029, 0.014], ["N", 0.9983, 0.8304, 0.0131], ["N", 0.006, 0.34, 0.0147], ["Ga", 0.1678, 0.6669, 0.0535], ["Ga", 0.3319, 0.9985, 0.0536], ["Ga", 0.1671, 0.1667, 0.053], ["Ga", 0.3326, 0.4994, 0.0538], ["Ga", 0.4996, 0.8329, 0.0538], ["Ga", 0.5004, 0.334, 0.0535], ["Ga", 0.6668, 0.6683, 0.0527], ["Ga", 0.8338, 0.9999, 0.0535], ["Ga", 0.6663, 0.1678, 0.0538], ["Ga", 0.8342, 0.5006, 0.0536], ["Ga", 0.9997, 0.8323, 0.0532], ["Ga", 0.0019, 0.3356, 0.0541], ["N", 0.0, 0.5, 0.0668], ["N", 0.1667, 0.8333, 0.0668], ["N", 0.0, 0.0, 0.0668], ["N", 0.1667, 0.3333, 0.0668], ["N", 0.3333, 0.6667, 0.0668], ["N", 0.3333, 0.1667, 0.0668], ["N", 0.5, 0.5, 0.0668], ["N", 0.6667, 0.8333, 0.0668], ["N", 0.5, 0.0, 0.0668], ["N", 0.6667, 0.3333, 0.0668], ["N", 0.8333, 0.6667, 0.0668], ["N", 0.8333, 0.1667, 0.0668], ["Ga", 0.0, 0.5, 0.1072], ["Ga", 0.1667, 0.8333, 0.1072], ["Ga", 0.0, 0.0, 0.1072], ["Ga", 0.1667, 0.3333, 0.1072], ["Ga", 0.3333, 0.6667, 0.1072], ["Ga", 0.3333, 0.1667, 0.1072], ["Ga", 0.5, 0.5, 0.1072], ["Ga", 0.6667, 0.8333, 0.1072], ["Ga", 0.5, 0.0, 0.1072], ["Ga", 0.6667, 0.3333, 0.1072], ["Ga", 0.8333, 0.6667, 0.1072], ["Ga", 0.8333, 0.1667, 0.1072], ["N", 0.1667, 0.6667, 0.1205], ["N", 0.3333, 1.0, 0.1205], ["N", 0.1667, 0.1667, 0.1205], ["N", 0.3333, 0.5, 0.1205], ["N", 0.5, 0.8333, 0.1205], ["N", 0.5, 0.3333, 0.1205], ["N", 0.6667, 0.6667, 0.1205], ["N", 0.8333, 1.0, 0.1205], ["N", 0.6667, 0.1667, 0.1205], ["N", 0.8333, 0.5, 0.1205], ["N", 0.0, 0.8333, 0.1205], ["N", 1.0, 0.3333, 0.1205], ["Ga", 0.1667, 0.6667, 0.1609], ["Ga", 0.3333, 1.0, 0.1609], ["Ga", 0.1667, 0.1667, 0.1609], ["Ga", 0.3333, 0.5, 0.1609], ["Ga", 0.5, 0.8333, 0.1609], ["Ga", 0.5, 0.3333, 0.1609], ["Ga", 0.6667, 0.6667, 0.1609], ["Ga", 0.8333, 1.0, 0.1609], ["Ga", 0.6667, 0.1667, 0.1609], ["Ga", 0.8333, 0.5, 0.1609], ["Ga", 0.0, 0.8333, 0.1609], ["Ga", 1.0, 0.3333, 0.1609], ["N", 0.0, 0.5, 0.1741], ["N", 0.1667, 0.8333, 0.1741], ["N", 0.0, 0.0, 0.1741], ["N", 0.1667, 0.3333, 0.1741], ["N", 0.3333, 0.6667, 0.1741], ["N", 0.3333, 0.1667, 0.1741], ["N", 0.5, 0.5, 0.1741], ["N", 0.6667, 0.8333, 0.1741], ["N", 0.5, 0.0, 0.1741], ["N", 0.6667, 0.3333, 0.1741], ["N", 0.8333, 0.6667, 0.1741], ["N", 0.8333, 0.1667, 0.1741], ["Ga", 0.0, 0.5, 0.2145], ["Ga", 0.1667, 0.8333, 0.2145], ["Ga", 0.0, 0.0, 0.2145], ["Ga", 0.1667, 0.3333, 0.2145], ["Ga", 0.3333, 0.6667, 0.2145], ["Ga", 0.3333, 0.1667, 0.2145], ["Ga", 0.5, 0.5, 0.2145], ["Ga", 0.6667, 0.8333, 0.2145], ["Ga", 0.5, 0.0, 0.2145], ["Ga", 0.6667, 0.3333, 0.2145], ["Ga", 0.8333, 0.6667, 0.2145], ["Ga", 0.8333, 0.1667, 0.2145], ["N", 0.1667, 0.6667, 0.2277], ["N", 0.3333, 1.0, 0.2277], ["N", 0.1667, 0.1667, 0.2277], ["N", 0.3333, 0.5, 0.2277], ["N", 0.5, 0.8333, 0.2277], ["N", 0.5, 0.3333, 0.2277], ["N", 0.6667, 0.6667, 0.2277], ["N", 0.8333, 1.0, 0.2277], ["N", 0.6667, 0.1667, 0.2277], ["N", 0.8333, 0.5, 0.2277], ["N", 0.0, 0.8333, 0.2277], ["N", 1.0, 0.3333, 0.2277], ["H", 0.3333, 1.0, 0.2488], ["H", 0.1667, 0.1667, 0.2488], ["H", 0.3333, 0.5, 0.2488], ["H", 0.5, 0.8333, 0.2488], ["H", 0.6667, 0.6667, 0.2488], ["H", 0.6667, 0.1667, 0.2488], ["H", 0.8333, 0.5, 0.2488], ["H", 0.0, 0.8333, 0.2488], ["H", 1.0, 0.3333, 0.2488], ["O", 0.6786, 0.1647, 0.7457], ["B", 0.0497, 0.0023, 0.9386], ["O", 0.1404, 0.7929, 0.6804], ["O", 0.6794, 0.7005, 0.9048], ["O", 0.2391, 0.2623, 0.8313], ["B", 0.852, 0.1782, 0.9432], ["B", 0.0641, 0.8093, 0.7764], ["O", 0.61, 0.2577, 0.6158], ["B", 0.1235, 0.3645, 0.8697], ["O", 0.8797, 0.1999, 0.6151], ["O", 0.0206, 0.5451, 0.9638], ["B", 0.0155, 0.9347, 0.8899], ["B", 0.8278, 0.9353, 0.6293], ["B", 0.7891, 0.2802, 0.7542], ["O", 0.7205, 0.6941, 0.7203], ["O", 0.9642, 0.185, 0.9301], ["O", 0.1666, 0.4798, 0.8536], ["B", 0.6612, 0.6449, 0.8042], ["B", 0.2474, 0.1449, 0.8339], ["B", 0.8903, 0.0916, 0.6705], ["O", 0.8099, 0.5998, 0.8847], ["B", 0.3301, 0.8914, 0.6286], ["B", 0.9946, 0.2474, 0.6307], ["O", 0.0693, 0.9146, 0.765], ["O", 0.4772, 0.5578, 0.7271], ["O", 0.4994, 0.1591, 0.9227], ["O", 0.3831, 0.1532, 0.963], ["O", 0.0418, 0.0642, 0.8815], ["O", 0.8591, 0.103, 0.6964], ["O", 0.5507, 0.5731, 0.7885], ["O", 0.5144, 0.3238, 0.8792], ["B", 0.7564, 0.4874, 0.7438], ["O", 0.3487, 0.8544, 0.6543], ["O", 0.0483, 0.0923, 0.7397], ["Pr", 0.3393, 0.389, 0.7921], ["O", 0.7355, 0.5852, 0.8159], ["O", 0.9443, 0.0416, 0.836], ["Pr", 0.7072, 0.2804, 0.8939], ["O", 0.6676, 0.3761, 0.9626], ["B", 0.6399, 0.5512, 0.6293], ["B", 0.7252, 0.6074, 0.9042], ["B", 0.2916, 0.4994, 0.6779], ["B", 0.4314, 0.7972, 0.749], ["O", 0.2591, 0.4515, 0.7517], ["O", 0.9444, 0.4264, 0.8998], ["O", 0.9812, 0.6376, 0.8516], ["O", 0.1866, 0.9697, 0.7129], ["B", 0.9166, 0.5122, 0.8387], ["O", 0.3589, 0.157, 0.6167], ["O", 0.1574, 0.3269, 0.9617], ["B", 0.0826, 0.0535, 0.7669], ["B", 0.2519, 0.4948, 0.9092], ["O", 0.2666, 0.5112, 0.705], ["O", 0.7971, 0.6322, 0.9623], ["B", 0.9252, 0.6916, 0.8698], ["O", 0.917, 0.2874, 0.7578], ["O", 0.2751, 0.2554, 0.7162], ["O", 0.6542, 0.9247, 0.839], ["O", 0.4657, 0.4897, 0.9624], ["B", 0.719, 0.5053, 0.9513], ["O", 0.1294, 0.3582, 0.6182], ["O", 0.7707, 0.6097, 0.6176], ["O", 0.9991, 0.2106, 0.6567], ["B", 0.0489, 0.5415, 0.9111], ["O", 0.6264, 0.5228, 0.6575], ["O", 0.669, 0.7314, 0.8568], ["B", 0.0908, 0.8512, 0.6991], ["B", 0.1193, 0.4778, 0.8273], ["O", 0.718, 0.1046, 0.9309], ["O", 0.0195, 0.9106, 0.9173], ["O", 0.2858, 0.6075, 0.6154], ["O", 0.3752, 0.6519, 0.9638], ["B", 0.1911, 0.1783, 0.7375], ["O", 0.5387, 0.3682, 0.8306], ["O", 0.9915, 0.4703, 0.8228], ["B", 0.605, 0.5747, 0.7306], ["O", 0.5156, 0.0295, 0.9612], ["O", 0.1927, 0.4835, 0.8047], ["O", 0.7084, 0.7855, 0.8096], ["O", 0.702, 0.8568, 0.6162], ["O", 0.8218, 0.9677, 0.6564], ["O", 0.9524, 0.8035, 0.7033], ["O", 0.1432, 0.8003, 0.9618], ["B", 0.6306, 0.0122, 0.9513], ["O", 0.7913, 0.4087, 0.7596], ["O", 0.6624, 0.894, 0.8878], ["Pr", 0.4042, 0.3111, 0.9234], ["B", 0.4041, 0.5622, 0.9513], ["B", 0.9998, 0.1143, 0.8601], ["B", 0.6558, 0.9745, 0.8655], ["B", 0.214, 0.4955, 0.6311], ["O", 0.9845, 0.8321, 0.8711], ["O", 0.6736, 0.4965, 0.9232], ["O", 0.2997, 0.7323, 0.7514], ["O", 0.459, 0.0083, 0.6173], ["O", 0.5181, 0.509, 0.6152], ["O", 0.6573, 0.0931, 0.8697], ["O", 0.1876, 0.5673, 0.913], ["B", 0.6792, 0.8179, 0.8349], ["B", 0.4784, 0.1523, 0.6186], ["O", 0.9824, 0.9673, 0.9626], ["O", 0.4015, 0.4899, 0.668], ["O", 0.2105, 0.8304, 0.6149], ["O", 0.0008, 0.0576, 0.7888], ["O", 0.0405, 0.6534, 0.922], ["B", 0.6694, 0.7768, 0.8832], ["B", 0.0701, 0.6702, 0.9501], ["O", 0.8582, 0.2345, 0.9677], ["O", 0.1525, 0.1465, 0.9344], ["O", 0.2066, 0.3787, 0.8925], ["O", 0.0097, 0.2419, 0.8623], ["B", 0.6803, 0.4597, 0.8288], ["B", 0.3281, 0.017, 0.7105], ["B", 0.0896, 0.2252, 0.9431], ["O", 0.66, 0.9248, 0.9643], ["O", 0.5618, 0.8566, 0.7467], ["B", 0.3951, 0.2571, 0.7073], ["O", 0.3582, 0.1489, 0.8475], ["O", 0.3699, 0.9299, 0.6995], ["O", 0.4214, 0.1531, 0.7151], ["B", 0.5032, 0.4568, 0.6716], ["O", 0.2353, 0.1679, 0.7641], ["O", 0.8655, 0.5962, 0.7294], ["B", 0.2837, 0.8517, 0.6781], ["B", 0.3344, 0.5027, 0.7283], ["B", 0.8462, 0.6979, 0.717], ["O", 0.2009, 0.5009, 0.6589], ["Pr", 0.089, 0.5171, 0.7655], ["B", 0.0284, 0.04, 0.8156], ["O", 0.3734, 0.5241, 0.9232], ["B", 0.4661, 0.1148, 0.9486], ["Pr", 0.7957, 0.0457, 0.7393], ["O", 0.0495, 0.6962, 0.7843], ["O", 0.9569, 0.9809, 0.6173], ["B", 0.4694, 0.2799, 0.8534], ["O", 0.7721, 0.4224, 0.8403], ["O", 0.4879, 0.3539, 0.6897], ["O", 0.1421, 0.0231, 0.8221], ["O", 0.625, 0.4712, 0.7423]]}, "definitions": "The barrier for holes is the channel's valence edge less the insulator's, and that for electrons is the insulator's conduction edge less the channel's. By our own rule, the glass's valence edge passes over one filled level for every 20 anions, which in oxides usually puts it 0.2 to 0.7 eV under the highest, and with nitrogen can put it further. Its conduction edge passes over up to as many empty levels that are spread over fewer than ten atoms.", "run_times": ["r²SCAN and HSE06 on the channel's crystal in our DFT code (4 atoms): 11 s on 16 vCPUs (Intel Xeon).", "melt, quench and vibrations of the glass with PET-MAD, 6 runs (125 atoms): 2,729 to 3,702 s each on 4 vCPUs (AMD EPYC).", "r²SCAN relaxation of the glass in our DFT code, 6 runs (125 atoms): 337 to 1,354 s each on 16 vCPUs (Intel Xeon).", "levels of the glass in our DFT code, once with HSE06 and twice with dielectric-dependent PBE0, 6 runs (125 atoms): 328 to 942 s each on 16 vCPUs (Intel Xeon).", "melt and quench of the insulator on the channel with PET-MAD, 10 runs (307 atoms): 874 to 2,074 s each on 16 vCPUs (AMD EPYC, Intel Xeon).", "r²SCAN relaxation of the stack in our DFT code, 10 runs (397 atoms): 694 to 1,571 s each on 16 vCPUs (Intel Xeon)."]}